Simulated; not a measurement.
{"formula": "Ho2Sn2O7", "space_group": "Fd-3m", "property": "lattice thermal conductivity", "of": {"temperature_K": 600}, "method": {"name": "the phonons' Boltzmann equation with three-phonon, four-phonon and isotope scattering, and wave-like tunnelling between branches, on forces from r²SCAN", "program": "Our DFT code, phono3py 4.13 and FourPhonon 1.3, with our own scripts for the force constants", "known_error": "In our tests near 300 K, some in PBEsol, crystals that were too anharmonic for this method or had imaginary modes came out at 0.3 to 4 times the measured value."}, "notes": ["The crystal is taken as perfectly ordered, and any mixing of its elements on one kind of site, as in a solid solution, would usually lower the conductivity, and greatly if their masses differ widely.", "Wavevectors q are in the reciprocal axes of the conventional cell.", "Our tests of these vibrations against measurement had no crystal with a partly filled 4f shell in the core.", "The values leave out spin–orbit coupling.", "The remaining notes are on the crystal's structure and ground state.", "Ho is calculated as trivalent, with its 4f electrons held in the core, so their moment and levels are left out. Its PAW file is pslibrary's, regenerated with an added f projector that was set by agreement with VASP.", "The gap in r²SCAN is usually too narrow, but the 4f levels that are left out, above all Pr's and Tb's, can really lie inside a wide gap, and make the real one narrower still.", "The ground state's values with spin–orbit coupling are our DFT code's without it, plus the changes that VASP finds in r²SCAN, since our DFT code can't add it with our PAW files that hold 4f electrons in the core."], "caution": "Some of these results are doubtful; see the notes after them.", "values": {"conductivity_W_per_m_K": null}, "structure": {"origin_choice": 2, "cell": {"a": 10.355}, "sites": [["Ho", "16c", 0, 0, 0], ["Sn", "16d", 0.5, 0.5, 0.5], ["O", "8a", 0.125, 0.125, 0.125], ["O", "48f", 0.4112, 0.125, 0.125]], "relaxed_in": "r²SCAN", "starting_structure": "a calculated one from the Materials Project"}, "ground_state": {"method": "r²SCAN", "program": "our DFT code", "energy_above_hull_meV_per_atom": 0, "magnetic_order_without_4f_moments": "none"}, "notes_on_the_results": {"notes": ["The conductivity isn't settled, since at 600 K the calculated widths of its phonons are on average 8.6% of their frequencies, and we trust this perturbation theory only up to 8%. The fitted force constants give no imaginary phonon.", "The solution itself came to 1.81 W/(m K), as a mean over directions. That and the figures below may be far off, and count as no values. In our tests, crystals that were too anharmonic mostly came out at 0.4 to 0.9 times their measured conductivities, but CuI at 4 times. The force constants were fitted to the forces in 32 randomly displaced supercells, with Born charges found by perturbation theory in our DFT code with r²SCAN.", "The heat capacity is 3.05 MJ/(m³ K). In displacements as large as classical thermal motion's, the cubic forces are 19% of the harmonic ones. The strongest bonds set that figure, which says little of a loosely held atom. Over all the modes, most of which carry little heat, the phonons' widths are on average 8.6% of their frequencies. Four-phonon collisions make 18% of the scattering of those that carry the heat.", "Half of the heat is carried by phonons below 45 cm⁻¹, and nine tenths below 348, in a spectrum that reaches 772. Half is carried by free paths of over 10 nm, in modes that hold 0.25% of the heat capacity. Half is carried by phonons that are faster than 3.2 km/s, and half by those that live longer than 3.9 ps. These medians follow whichever modes still carry the heat, so more scattering can raise them.", "By frequency, in steps of 100 cm⁻¹ from zero, the shares of the heat are 70, 12, 7, 2, 1, 1 and 5%, with 1% above 700. By branch, counted from the lowest at each wavevector, the first 6 carry 29, 31, 3, 0, 1 and 6%, and the other 60 together 30%.", "These are the 8 modes with the largest shares of the heat on this mesh of 343 wavevectors, each with its number of equivalent wavevectors, its frequency, speed and lifetime, and their joint share: branch 1 at q = (1/7, 1/7, 1/7), ×8, 29 cm⁻¹, 3.4 km/s, 27 ps, 17.2%; branch 2 at q = (1/7, 1/7, 1/7), ×8, 29 cm⁻¹, 3.4 km/s, 27 ps, 17.2%; branch 2 at q = (2/7, 2/7, 0), ×12, 45 cm⁻¹, 2.8 km/s, 8.8 ps, 4.5%; branch 1 at q = (2/7, 0, 0), ×6, 31 cm⁻¹, 3.2 km/s, 10 ps, 4.2%; branch 2 at q = (2/7, 0, 0), ×6, 31 cm⁻¹, 3.2 km/s, 10 ps, 4.2%; branch 2 at q = (3/7, 1/7, 1/7), ×24, 51 cm⁻¹, 2.8 km/s, 3.6 ps, 3.3%; branch 1 at q = (2/7, 2/7, 0), ×12, 44 cm⁻¹, 3.2 km/s, 4.3 ps, 2.8%; branch 6 at q = (3/7, 1/7, 1/7), ×24, 89 cm⁻¹, 4.5 km/s, 1.0 ps, 2.6%. The modes nearest Γ also stand for the longer waves that the mesh misses, so their shares, and those of the lowest frequencies, depend on the mesh. The four-phonon rates are sampled at random, so the lifetime and share of a mode that is scattered mostly that way can be far off.", "It would be 33% higher without four-phonon scattering, the same with one isotope of each element, and the same by relaxation times. Tunnelling between modes gives 39% of it, or 0.70 W/(m K), which is left out of the shares of the heat above. Our own correction for the longest sound waves, which phono3py's mesh samples poorly, gives 13% of the conductivity. In grains of 100 nm, whose walls scatter every phonon, it is 1.54 W/(m K), or 85% as much. That includes 0.70 W/(m K) of tunnelling, which was calculated again with the walls' scattering added to the modes' widths. Of the heat in those grains, tunnelling aside, half is carried below 67 cm⁻¹ and nine tenths below 465, and the lowest three branches carry 51%. Tunnelling isn't calculated again for the mean values without four-phonon scattering and with one isotope of each element, but is held at 0.70 W/(m K).", "By the fitted force constants, the lowest optical mode at Γ is 60 cm⁻¹, with 99% of its kinetic energy on Ho; and the lowest mode of the waves that double the cell, at L, is 61 cm⁻¹, moving the atoms mostly across the wavevector, with 100% of its kinetic energy on Ho. A mode can be low because its atoms are heavy, so these shares needn't show which atom is held most loosely.", "At 600 K its phonons are strongly damped. Heat then also shifts their frequencies, which is left out, and can change the value by a third or more. The 4f levels of Ho, which scatter phonons and hold heat in a real crystal, are left out.", "A separate calculation of its harmonic spectrum, by frozen waves, found no imaginary mode at its own wavevectors."]}, "run_times": {"this_property": ["Drawing of randomly displaced supercells: 1 s on 4 vCPUs (Intel Xeon).", "Our DFT code, r²SCAN single point, 22 runs: from 13 s (88 atoms, 2 k-points) to 3.1 min (110 atoms, 2×2×2 k-mesh) on 4 vCPUs, summing to 15 min.", "Our DFT code, r²SCAN single point (110 atoms, 2×2×2 k-mesh): 3 s on one H100 GPU.", "Our DFT code, r²SCAN single point, 13 runs: from 9 s (110 atoms, 2 k-points) to 17 s (110 atoms, 4 k-points) on 16 vCPUs, summing to 2.6 min.", "Our DFT code, r²SCAN DFPT permittivity and Born charges with their ground state (22 atoms, 4×4×4 k-mesh, 4×4×4 k-mesh for the field's response in a reduced basis): 4.7 min on 4 vCPUs (Intel Xeon 6975P-C).", "phono3py and FourPhonon, phonon Boltzmann transport with three-phonon scattering and randomly sampled four-phonon processes, after a fit of force constants to given forces (22 atoms, 343 three-phonon q-points): 91 s on 16 vCPUs (AMD EPYC).", "Together these used 2.4 vCPU-hours and 3 s of an H100."]}}